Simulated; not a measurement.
{"formula": "K2PuBr2Cl4", "space_group": "C2/m", "property": "electric field gradients and quadrupole couplings", "method": {"name": "r²SCAN+U (U = 1 eV on Pu)", "program": "dft", "known_error": "In our tests on 74 crystals, none a known magnet or with a U, 83 quadrupole couplings lay typically 10% from the measured ones, but small ones can be far off, and in four salts with nearly degenerate d orbitals Fe's Mössbauer splittings were mostly 1.6 to 3 times too large."}, "notes": ["The gradients are for atoms at rest. Vzz is the tensor's principal value of largest size. A coupling is the size of eQVzz/h, for the isotope's tabulated quadrupole moment Q (Stone, IAEA, INDC(NDS)-0833, 2021).", "Spin–orbit coupling is left out, which can move the gradients at and beside Pu. In our tests it moved some heavy elements' by next to nothing, and Bi's in Bi₂Se₃ by over half.", "The gradients are those of the magnetic state, whose order, uneven filling of the orbitals or slight distortion can give a site a gradient or an asymmetry that the structure's symmetry forbids. Where it makes a site's atoms differ, the largest is given. An NQR line leaves out the hyperfine field of that order, which would split it.", "The remaining notes are on the crystal's structure and ground state.", "r²SCAN+U can choose the wrong magnetic order, or give one to a crystal that really has none."], "caution": "Some of these results are doubtful; see the notes after them.", "structure": {"cell": {"a": 13.382, "b": 7.24, "c": 7.566, "beta": 126.32}, "sites": [["K", "4i", 0.2384, 0, 0.7736], ["Pu", "2a", 0, 0, 0], ["Br", "4i", 0.2498, 0, 0.3456], ["Cl", "8j", 0.0528, 0.246, 0.8159]], "relaxed_in": "r²SCAN+U (U = 1 eV on Pu)", "starting_structure": "a calculated one, made by putting other elements into a structure from the Materials Project or the Crystallography Open Database and relaxing it with the learned potential PET-OMat"}, "values": {"sites": {"K": {"Vzz_1e21_V_per_m2": -0.36, "asymmetry": 0.92, "isotope": "39K", "quadrupole_coupling_size_MHz": 0.53, "highest_NQR_line_MHz": 0.3}, "Pu": {"Vzz_1e21_V_per_m2": null}, "Br": {"Vzz_1e21_V_per_m2": 10.7, "asymmetry": 0.01, "isotope": "79Br", "quadrupole_coupling_size_MHz": 79.9, "highest_NQR_line_MHz": 40.0}, "Cl": {"Vzz_1e21_V_per_m2": 4.2, "asymmetry": 0.04, "Vzz_axis": "towards a neighbouring Pu", "isotope": "35Cl", "quadrupole_coupling_size_MHz": 8.29, "highest_NQR_line_MHz": 4.15}}}, "ground_state": {"method": "r²SCAN+U", "program": "dft", "energy_above_hull_meV_per_atom": 20, "magnetic_order": "ferromagnetic", "kind_of_order_is_decided_in_this_method": false}, "notes_on_the_results": {"notes": ["In 10²¹ V/m², Vzz comes out as −31.9 (asymmetry 0.37) at Pu. That isn't given as a value, since the f shell may be partly filled, and this calculation can't be relied on for which of its orbitals are filled.", "Among the atoms of Cl, Vzz lies along 2 different directions.", "By Löwdin's projections, Cl's p orbital along the axis of Vzz holds 1.75 electrons, and the two across it 1.85 each on average. These counts move charge from anions to cations, so they compare only between sites with like neighbours, and to about 0.03 electron. In our tests an imbalance of under 0.2 electron followed the gradient poorly.", "Where the asymmetry is near 1, Vzz's sign and axis say little.", "The remaining notes are on the crystal's structure and ground state.", "The ground state's moments on plutonium are the spins alone, without the orbital moments that spin–orbit coupling brings. The real moments on plutonium, and their order, may be quite different, or they may vanish.", "The magnetic order is undecided, since the lowest states are too close to rank with confidence. The spins lie 7.2 Å or more apart and hardly couple, so they would be paramagnetic at all but the lowest temperatures.", "The gap depends on the order: in r²SCAN+U and on the same k-points, another state, with opposed spins and no net moment, has a gap that is 0.07 eV wider.", "The electrons with a U may settle in several states, and this is the lowest that a search found in this cell."]}, "run_times": {"this_property": ["r²SCAN+U single point with electric field gradients (9 atoms, 128 k-points, spin-polarised): 33 s on 16 vCPUs (Intel Xeon).", "r²SCAN+U single point (9 atoms, 128 k-points, spin-polarised): 39 s on 16 vCPUs (Intel Xeon).", "Together these used 19 vCPU-minutes."]}}